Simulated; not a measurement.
{"formula": "Fe3Sb4O6F6", "space_group": "R3m", "property": "magnetic ordering temperature, exchange couplings and magnons", "method": {"name": "r²SCAN linear response, with a classical Monte Carlo", "program": "The DFT code and UppASD 6.0.2", "known_error": "On insulators it came within a fifth of the measured ordering temperature for 10 of 16 in our first test, but within a quarter for only 3 of 11 in a second, where it gave 0.5 to 5 times the measured one."}, "notes": ["The spins are turned slightly, with all the electrons free to relax, and the energy is mapped on E = −Σ J e·e over pairs of unit vectors, so a positive J favours parallel spins.", "The magnons are from linear spin-wave theory without anisotropy.", "The response is on a k-mesh of 54 points, with 392 empty bands and a smearing of 0.05 eV.", "The response leaves out the U with which the crystal was relaxed.", "The Curie–Weiss temperature is much rougher than an ordering temperature, and can have the wrong sign where couplings compete.", "A coupling's neighbours are the number of such pairs that an atom of its first site has, on average.", "With the same couplings, quantum spins S would have mean-field and Curie–Weiss temperatures (S + 1)/S times as large as these classical ones.", "For Cr, Mn, Fe and Ni, r²SCAN's couplings are about 1.1 to 1.7 times too strong (judging by Alaei et al., arXiv:2504.15764). Classical spins order too low, which partly hides that in the temperature.", "The values leave out spin–orbit coupling.", "The remaining notes are on the crystal's structure and ground state.", "In our tests on oxides, the gap in r²SCAN with a U missed measured ones by 0.5 eV on average, and was about as often too wide as too narrow.", "r²SCAN+U can choose the wrong magnetic order, or give one to a crystal that really has none.", "With a U, an order of the d orbitals can distort a crystal far more than it really does."], "caution": "Some of these results are doubtful; see the notes after them.", "structure": {"cell": {"a": 11.793, "c": 7.102}, "sites": [["Fe", "9b", 0.1654, 0.8346, 0], ["Sb", "3a", 0, 0, 0.9846], ["Sb", "9b", 0.1043, 0.8957, 0.5598], ["O", "9b", 0.0813, 0.9187, 0.8323], ["O", "9b", 0.2519, 0.7481, 0.1674], ["F", "18c", 0.0011, 0.2547, 0.1717]], "relaxed_in": "r²SCAN+U (U = 2.5 eV on Fe)", "starting_structure": "a calculated one from the Open Quantum Materials Database"}, "values": {"neel_temperature_K": 100, "mean_field_temperature_K": 160, "curie_weiss_temperature_K": -171, "model_keeps_the_order": true, "magnon_bandwidth_meV": 22, "fastest_magnon_speed_km_per_s": 7.8, "mean_spins_with_what_they_induce_μB": {"Fe": 3.94}, "chief_couplings": [{"pair": "Fe–Fe", "distance_Å": 4.15, "neighbours": 4, "spins": "opposed", "J_meV": -10.7}, {"pair": "Fe–Fe", "distance_Å": 5.83, "neighbours": 4, "spins": "parallel", "J_meV": -0.15}, {"pair": "Fe–Fe", "distance_Å": 5.94, "neighbours": 2, "spins": "parallel", "J_meV": -0.4}]}, "ground_state": {"method": "r²SCAN+U", "program": "dft", "energy_above_hull_meV_per_atom": 7, "magnetic_order": "antiferromagnetic"}, "notes_on_the_results": {"notes": ["In this calculation it is an insulator. That is judged on a k-mesh, between whose points so narrow a gap may close.", "All of one atom's couplings add up to: Fe +41.5 meV. In such a sum each counts as positive where it favours this order. The model fades them out between 7 and 14 Å, and each sum is of the faded ones, though the chief couplings are given whole. In the model, parallel spins lie 43 meV per spin above this order, with the structure held.", "In the model this order is stable against every small turn, so no spiral, canting or other order lies lower.", "The remaining notes are on the crystal's structure and ground state.", "The crystal's relaxation began in space group I-43m with 19 atoms in the primitive cell, and didn't keep that symmetry."]}, "run_times": {"this_property": ["r²SCAN single point (38 atoms, 32 k-points, spin-polarised, light settings): 29 s on 16 vCPUs (AMD EPYC).", "r²SCAN single point with exchange couplings (38 atoms, 54 k-points, spin-polarised): 16 min on 16 vCPUs (AMD EPYC).", "UppASD, classical Heisenberg Monte Carlo temperature scan with the model's ground state and spin waves (6 spins and 390 couplings per cell, supercells of some thousands of spins): 22 s on 16 vCPUs (AMD EPYC).", "Together these used 4.5 vCPU-hours."]}}